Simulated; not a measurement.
{"formula": "CuSb6O8(SO4)2", "space_group": "P-1", "property": "one free layer's structure and bands, and the energy to peel it off the crystal", "method": {"name": "r²SCAN+rVV10, with HSE06 for the gap that is marked so", "program": "dft", "known_error": "Layers with moments or a Hubbard U are all but untested against measurement, and in our tests of r²SCAN+rVV10 on others its exfoliation energies lay within the wide scatter of measurements for three crystals and 35% under the one measurement for a fourth, the gaps of 11 monolayers were on average a fifth narrower than tunnelling spectra give on a substrate (which itself narrows them), and the ionisation energies of three dichalcogenides were within 0.15 eV of the usual values on a substrate, so that with the narrow gaps their affinities came out 0.4 to 0.6 eV too large, while wide-gap BN's ionisation energy was 1.5 eV too small. Those tests were all without HSE06."}, "notes": ["The gap is called direct or indirect in the zone of the layer's magnetic cell.", "Here k is in the reciprocal vectors of the layer's cell.", "The layer's other figures leave out spin–orbit coupling.", "The free layer keeps the order of spins that it has within the crystal, and no other was tried.", "The layer was relaxed with about 14 Å of vacuum between its images, keeping its symmetry, and wasn't tested for distortions or unstable vibrations. Its cell is converged to about 0.3% by its stress, with any steps made between relaxations in fixed cells.", "The space group and the ground state are the bulk crystal's, as are the sizes of the errors in the later notes, though their warnings about the method hold for the layer too.", "The remaining notes are on the crystal's structure and ground state.", "r²SCAN binds monovalent Cu in oxides too weakly against divalent Cu and the metal, by about 0.1 eV for each Cu atom in our test against measurement. So it makes Cu₂O unstable against CuO and Cu, though the real one is stable.", "Without a U, the gap in r²SCAN+rVV10 of a compound with moments on an open d shell can be several times too narrow.", "r²SCAN+rVV10 can choose the wrong magnetic order, or give one to a crystal that really has none."], "caution": "Some of these results are doubtful; see the notes after them.", "values": {"exfoliation_energy_meV_per_Å2": 34.5, "exfoliation_energy_meV_per_atom": 55, "exfoliation_energy_without_relaxing_the_layer_meV_per_Å2": 45.0, "layer_band_gap_eV": 1.32, "layer_gap_is_direct": null, "layer_least_direct_gap_eV": 1.33, "layer_least_direct_gap_at": "k = (0, 0.5)", "layer_band_gap_hse06_eV": 2.91, "layer_band_gap_with_spin_orbit_eV": 1.31, "layer_ionisation_energy_eV": 7.13, "layer_electron_affinity_eV": 5.81, "layer_magnetic_order": "antiferromagnetic", "layer_thickness_between_outermost_nuclei_Å": 8.84, "layer_strain_when_freed_percent": {"least": -0.8, "greatest": 0.4}, "layer_spacing_in_the_crystal_Å": 9.15, "shortest_contact_between_layers_Å": 2.81}, "structure": {"free_layer": {"layer_group_in_its_standard_setting": "p-1", "cell": {"a": 5.526, "b": 14.302, "gamma": 91.69}, "columns": ["element", "x", "y", "height_Å", "moment_within_its_sphere_μB"], "atoms": [["Cu", 0.0, 0.0, 0.0, 0.66], ["Cu", 0.5, 0.5, 0.0, -0.66], ["Sb", 0.1266, 0.8493, -2.758, 0.0], ["Sb", 0.6266, 0.3493, -2.758, 0.0], ["Sb", 0.1637, 0.52, -2.57, 0.0], ["Sb", 0.6637, 0.02, -2.57, 0.0], ["Sb", 0.4883, 0.8338, -0.172, 0.0], ["Sb", 0.9883, 0.3338, -0.172, 0.0], ["Sb", 0.0117, 0.6662, 0.172, 0.0], ["Sb", 0.5117, 0.1662, 0.172, 0.0], ["Sb", 0.3363, 0.98, 2.57, 0.0], ["Sb", 0.8363, 0.48, 2.57, 0.0], ["Sb", 0.3734, 0.6507, 2.758, 0.0], ["Sb", 0.8734, 0.1507, 2.758, 0.0], ["O", 0.3624, 0.169, -4.419, 0.0], ["O", 0.8624, 0.669, -4.419, 0.0], ["O", 0.4679, 0.6605, -3.263, 0.0], ["O", 0.9679, 0.1605, -3.263, 0.0], ["O", 0.2765, 0.2697, -2.524, 0.0], ["O", 0.7765, 0.7697, -2.524, 0.0], ["O", 0.3266, 0.1036, -2.187, 0.01], ["O", 0.8266, 0.6036, -2.187, -0.01], ["O", 0.4358, 0.9181, -1.872, 0.0], ["O", 0.9358, 0.4181, -1.872, 0.0], ["O", 0.441, 0.4405, -1.707, -0.06], ["O", 0.941, 0.9405, -1.707, 0.06], ["O", 0.2028, 0.7735, -1.155, 0.0], ["O", 0.7028, 0.2735, -1.155, 0.0], ["O", 0.2259, 0.5717, -0.715, -0.06], ["O", 0.7259, 0.0717, -0.715, 0.06], ["O", 0.2741, 0.9283, 0.715, 0.06], ["O", 0.7741, 0.4283, 0.715, -0.06], ["O", 0.2972, 0.7265, 1.155, 0.0], ["O", 0.7972, 0.2265, 1.155, 0.0], ["O", 0.059, 0.0595, 1.707, 0.06], ["O", 0.559, 0.5595, 1.707, -0.06], ["O", 0.0642, 0.5819, 1.872, 0.0], ["O", 0.5642, 0.0819, 1.872, 0.0], ["O", 0.1734, 0.3964, 2.187, -0.01], ["O", 0.6734, 0.8964, 2.187, 0.01], ["O", 0.2235, 0.2303, 2.524, 0.0], ["O", 0.7235, 0.7303, 2.524, 0.0], ["O", 0.0321, 0.8395, 3.263, 0.0], ["O", 0.5321, 0.3394, 3.263, 0.0], ["O", 0.1376, 0.331, 4.419, 0.0], ["O", 0.6376, 0.831, 4.419, 0.0], ["S", 0.2298, 0.1747, -3.187, 0.0], ["S", 0.7298, 0.6747, -3.187, 0.0], ["S", 0.2702, 0.3252, 3.187, 0.0], ["S", 0.7702, 0.8253, 3.187, 0.0]], "relaxed_in": "r²SCAN+rVV10"}, "bulk_crystal": {"cell": {"a": 5.514, "b": 7.654, "c": 9.263, "alpha": 96.37, "beta": 93.7, "gamma": 109.89}, "sites": [["Cu", "1a", 0, 0, 0], ["Sb", "2i", 0.2963, 0.9822, 0.7195], ["Sb", "2i", 0.3423, 0.356, 0.303], ["Sb", "2i", 0.3431, 0.6636, 0.9829], ["O", "2i", 0.0361, 0.16, 0.1835], ["O", "2i", 0.058, 0.5187, 0.2715], ["O", "2i", 0.1058, 0.2603, 0.5982], ["O", "2i", 0.2482, 0.8499, 0.2533], ["O", "2i", 0.323, 0.7342, 0.4791], ["O", "2i", 0.3314, 0.129, 0.9227], ["O", "2i", 0.4422, 0.7985, 0.7961], ["O", "2i", 0.4638, 0.48, 0.1278], ["S", "2i", 0.1283, 0.712, 0.3559]], "relaxed_in": "r²SCAN+rVV10", "starting_structure": "a measured one from the Crystallography Open Database"}}, "ground_state": {"method": "r²SCAN+rVV10", "program": "dft", "energy_above_hull_meV_per_atom": 9, "magnetic_order": "antiferromagnetic"}, "notes_on_the_results": {"notes": ["The layer's gap comes out indirect, with its valence top at k = (0, 0.5) and its conduction bottom at k = (0.5, 0), but by under 0.1 eV, too little for the method to settle.", "In HSE06, by the DFT code, at the same positions and without spin–orbit coupling, the layer's gap is 2.91 eV. The crystal's gap in HSE06 is 2.91 eV.", "In the DFT code's r²SCAN+rVV10, the layer's gap is 1.31 eV with spin–orbit coupling and 1.32 eV without. The run with the coupling was started with the spins along the layer's normal.", "The cell given is the layer's magnetic one, with 2 times the area of its chemical cell.", "The shortest contact between the crystal's layers is Sb–O, which may be partly a chemical bond, unlike those in the van der Waals crystals of our tests."]}, "run_times": {"this_property": ["r²SCAN+rVV10 single point, 12 runs (50 atoms, spin-polarised): from 22 s (24 k-points) to 32 s (8 k-points, cell with vacuum) on 16 vCPUs (AMD EPYC), summing to 5.0 min.", "r²SCAN+rVV10 relaxation in a fixed cell, 5 runs (50 atoms, 8 k-points, spin-polarised, cell with vacuum): from 50 s (8 steps) to 66 s (10 steps) on 16 vCPUs (AMD EPYC), summing to 4.7 min.", "r²SCAN+rVV10 single point with band energies, 4 runs (50 atoms, 8 k-points, spin-polarised, cell with vacuum): from 64 s to 82 s (both of those: bands at 32 k-points) on 16 vCPUs (AMD EPYC), summing to 4.9 min.", "HSE06 single point with band energies, 2 runs (50 atoms, bands at 2 k-points, spin-polarised): 97 s (12 k-points) and 1.9 min (4 k-points, cell with vacuum) on 32 vCPUs (AMD EPYC).", "r²SCAN+rVV10+SOC single point with band energies (50 atoms, 6 k-points, bands at 12 k-points, cell with vacuum): 30 min on 16 vCPUs (AMD EPYC).", "Together these used 14 vCPU-hours."]}}